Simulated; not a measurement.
{"formula": "CdSe", "space_group": "P6_3mc", "property": "an insulator's gap by GW with its levels iterated, and r²SCAN's screening held", "method": {"name": "evGW₀, starting from the crystal as relaxed in r²SCAN+rVV10", "program": "VASP 6.6.1; our DFT code", "as_run": ["evGW₀, by VASP on top of our DFT code's G₀W₀, on the structure that r²SCAN+rVV10 relaxed in our DFT code, without spin–orbit coupling or phonons. The levels in G are iterated, while the orbitals and the screening stay r²SCAN's."], "by_quantity": ["band gap, least direct gap: evGW₀"], "in_general": "The quasiparticle levels are put back into the Green's function until they reproduce themselves, while the orbitals and the screening stay r²SCAN's. That suits s and p semiconductors, and fails where r²SCAN's bands are poor. Spin–orbit coupling and phonons are left out. On nine simple solids it missed measured gaps, with phonons' effect removed, by 0.1 eV on average and 0.4 at worst. Our DFT code calculates the first step and VASP the further cycles. Our own scripts extrapolate the first step in plane waves and k-points, add the cycles' change, and interpolate onto denser bands."}, "notes": ["evGW₀, by VASP on top of our DFT code's G₀W₀, on the structure that r²SCAN+rVV10 relaxed in our DFT code, without spin–orbit coupling or phonons. The levels in G are iterated, while the orbitals and the screening stay r²SCAN's."], "structure": {"cell": {"a": 4.317, "c": 7.041}, "sites": [["Cd", "2b", "1/3", "2/3", 0], ["Se", "2b", "1/3", "2/3", 0.3759]], "relaxed_in": "r²SCAN+rVV10", "starting_structure": "a measured one from the Crystallography Open Database"}, "values": {"band_gap_by_evGW₀_in_eV": 1.93, "least_direct_gap_by_evGW₀_in_eV": 1.93}, "notes_on_the_results": {"notes": ["Band gap by evGW₀: 1.93 eV, direct, at Γ.", "Between the two edge states r²SCAN gives a gap of 1.14 eV, one step of GW from it gives 1.82 and evGW₀ gives 1.93.", "One step keeps only the share Z of the correction, 0.77 at the top and 0.80 at the bottom, and iterating the levels restores part of the rest.", "Convergence: the first step is our DFT code's, extrapolated in its k-mesh and basis, with a remainder that is fitted to higher cutoffs in small cells. What the cycles add to it is VASP's, on 32 k-points with the screening cut off at 100 eV. The numerical error is about ±0.09 eV, its largest part from the first step's extrapolations."], "on_the_method": {"caveats": ["The numerical error is about ±0.09 eV, its largest part from the first step's extrapolations."], "uncertainty_of_the_calculation": {"band gap": "0.09 eV"}}}, "run_times": {"this_calculation": ["Our DFT code, G₀W₀@r²SCAN quasiparticle energies with their ground state, 4 runs (4 atoms): from 8 s (2×2×2 k-mesh, 294 bands, 100 eV screening cutoff) to 3.2 min (100 k-points, 294 bands, 100 eV screening cutoff) on 4 vCPUs (Intel Xeon), summing to 7.0 min.", "Our DFT code, G₀W₀@r²SCAN quasiparticle energies with their ground state, 2 runs (4 atoms): 2.6 min (144 k-points, 294 bands, 100 eV screening cutoff) and 8.2 min (2×2×2 k-mesh, 2,101 bands, 400 eV screening cutoff) on 16 vCPUs (Intel Xeon).", "Our DFT code, r²SCAN+rVV10 single point with band energies, 2 runs (4 atoms, 108 k-points): 8 s (bands at 21 k-points) and 15 s (bands at 4 k-points) on 4 vCPUs (Intel Xeon)."]}}